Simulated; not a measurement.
{"formula": "Ag2In2Se3S", "space_group": "C2", "property": "surface energy and band edges", "of": {"face": "(1 1 0)", "terminations": ["S, with In at 0.49 Å beneath it as cut", "Ag, with Se at 0.62 Å, Ag at 1.21 Å and Se at 1.89 Å beneath it as cut"]}, "method": {"name": "r²SCAN+rVV10 on a slab, with HSE06 for the band edges that are marked so", "program": "dft", "known_error": "In our tests on ten faces, ionisation energies were on average 0.4 eV off in HSE06 and 0.8 in r²SCAN, and up to 1.1 and 1.7 too low (MgO), and seven faces' affinities 0.3 and 0.4 eV off on average, and up to 0.9 and 1.2; the surface energy is untested."}, "notes": ["The cut breaks 5.1 Ag–S (2.49 Å), 2.6 Ag–Se (2.75 Å) and 2.6 In–Se (2.59 Å) bonds per nm², for the two new faces together.", "The slab's two sides differ, so its energy and stress are their means, and any pair of numbers is in the order of the terminations.", "The slab is bare and stoichiometric. A learned potential (PET-OMat) chose its cut and starting positions, from which r²SCAN+rVV10 relaxed it, with its middle held. A reconstruction may have been missed.", "The remaining notes are on the crystal's structure and ground state.", "r²SCAN+rVV10 puts Cu's and Ag's filled d levels too high, so such a compound's gap is typically 0.6 to 1.1 eV too narrow, and can close."], "caution": "Some of these results are doubtful; see the notes after them.", "structure": {"cell": {"a": 13.032, "b": 6.131, "c": 5.966, "beta": 117.44}, "sites": [["Ag", "4c", 0.1118, 0, 0.8065], ["In", "4c", 0.1266, 0.5084, 0.3721], ["Se", "2a", 0, 0.7637, 0], ["Se", "4c", 0.2403, 0.2386, 0.2365], ["S", "2b", 0, 0.292, 0.5]], "relaxed_in": "r²SCAN+rVV10", "starting_structure": "a calculated one, made by putting other elements into a structure from the Materials Project or the Crystallography Open Database and relaxing it with the learned potential PET-OMat", "slab": {"atoms": 32, "thickness_A": 21.7, "surface_cell": {"a": 5.97, "b": 7.2, "gamma": 114.6}}}, "values": {"mean_surface_energy_J_per_m2": 0.5, "ionisation_energy_eV": [5.85, 5.65], "electron_affinity_eV": [5.25, 5.05], "ionisation_energy_hse06_eV": [6.22, 5.96], "electron_affinity_hse06_eV": [5.05, 4.79], "mean_tensile_surface_stress_averaged_over_directions_N_per_m": 0.0, "outer_atoms_move_out_from_slab_middle_A": [{"S": -0.06}, {"Ag": -0.82}]}, "ground_state": {"method": "r²SCAN+rVV10", "program": "dft", "energy_above_hull_meV_per_atom": 2, "magnetic_order": "none"}, "notes_on_the_results": {"notes": ["Relaxing moves Ag atoms by up to 1.1 Å, so the values are of a face that has rearranged, and may no longer end as it was cut.", "Another cut of this face, which the learned potential puts about as low or lower, wasn't calculated to the end or failed a check."]}, "run_times": {"this_property": ["The learned potential PET-OMat, first guess at the structure, which DFT may not use (8 atoms): 10 s on 4 vCPUs (AMD EPYC).", "The learned potential PET-OMat, screening and relaxations of candidate slabs, 3 runs (at most 128 atoms): from 47 s (1 face) to 4.3 min (14 faces) on 16 vCPUs (AMD EPYC), summing to 5.9 min.", "r²SCAN+rVV10 single point, 14 runs (cell with vacuum): from 16 s (24 atoms, 9 k-points) to 40 s (32 atoms, 20 k-points) on 16 vCPUs, summing to 7.4 min.", "r²SCAN+rVV10 single point, 3 runs (8 atoms, 140 k-points): 30 to 32 s each on 4 vCPUs (AMD EPYC), summing to 93 s.", "r²SCAN+rVV10 relaxation in a fixed cell, 7 runs (16 k-points, cell with vacuum): from 41 s (24 atoms, 6 steps) to 73 s (32 atoms, 6 steps) on 16 vCPUs, summing to 6.2 min.", "r²SCAN+rVV10 single point with band energies, 3 runs (32 atoms, 20 k-points, cell with vacuum): from 57 s (bands at 20 k-points) to 75 s (bands at 29 k-points) on 16 vCPUs (AMD EPYC), summing to 3.2 min.", "r²SCAN+rVV10 single point with band energies, 2 runs (8 atoms, bands at 1 k-point): 13 s (75 k-points) and 17 s (5×5×5 k-mesh) on 4 vCPUs (AMD EPYC).", "HSE06 single point (8 atoms, 75 k-points): 28 s on 16 vCPUs (Intel Xeon).", "HSE06 single point, 3 runs (24 atoms, 9 k-points, cell with vacuum): 8.3 to 11 min each on 16 vCPUs (AMD EPYC), summing to 28 min.", "Together these used 14 vCPU-hours.", "These runs were for 4 cuts of its faces together."]}}